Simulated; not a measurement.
{"formula": "Zn3In5", "space_group": "Cmmm", "property": "Bader charges", "method": {"name": "r²SCAN, with Bader's analysis of the density", "program": "our DFT code", "known_error": "In our tests on over 100 crystals, our DFT code's and VASP's mean charges of an element differed by 0.01 e in the median, and by about 0.3 e at most, in perchlorates, where our DFT code's match a calculation with all the electrons."}, "notes": ["A Bader charge is not an oxidation state: in a salt it's usually smaller, and in an alloy it also counts how the atoms share the space.", "Our own script averages the atoms' charges, and gives any maximum of the density on a bond between two like atoms of a non-metal or metalloid to those atoms.", "Electrons between the atoms, as in an electride, count as an atom's unless the density has a maximum there."], "caution": "The crystal's structure or ground state is in some doubt; see the notes after the results.", "structure": {"cell": {"a": 8.484, "b": 9.785, "c": 4.227}, "sites": [["Zn", "2a", 0, 0, 0], ["Zn", "4j", 0, 0.2147, 0.5], ["In", "2b", 0.5, 0, 0], ["In", "4e", 0.25, 0.25, 0], ["In", "4h", 0.2394, 0, 0.5]], "relaxed_in": "r²SCAN", "starting_structure": "a calculated one from the Alexandria database"}, "values": {"mean_charges_e": {"Zn": -0.06, "In": 0.04}, "mean_basin_volumes_Å3": {"Zn": 18.6, "In": 23.9}}, "ground_state": {"method": "r²SCAN", "program": "our DFT code", "energy_above_hull_meV_per_atom": 130, "magnetic_order": "none"}, "notes_on_the_results": {"notes": ["The remaining notes are on the crystal's structure and ground state.", "The crystal's relaxation moved far from the starting structure."]}, "run_times": {"this_property": ["Our DFT code, r²SCAN single point with Bader charges (8 atoms, 512 k-points): 37 s on 4 vCPUs (Intel Xeon)."]}}